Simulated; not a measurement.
{"material": "amorphous SiO₂/largely crystalline HfO₂ with an oxide layer of 50% Be and 50% Mg", "family": "dipole layers between amorphous silica and largely crystalline hafnia", "design": {"dopant": "Mg", "codopant": "Be", "share": 50}, "added_cations_1e14_per_cm2": {"Be": 3.63, "Mg": 3.63}, "method": "Learned potentials made this structure. NEP89 quenched the two films, and PET-MAD relaxed them, and then, with every mass set to 25 u, melted the middle of the stack at 5000 K, held it at 3200 K for 4.5 ps, cooled it to 1400 K in 9 ps and then to 100 K, and relaxed it. r²SCAN at 500 eV (PAW, Γ point, dipole correction) then relaxed it for up to 12 steps, towards 0.12 eV/Å. Atoms tagged 0 stayed where the potentials put them, and those tagged 2 moved as one body. The undoped stacks' and crystalline oxides' values were calculated beforehand in the DFT code, with the same PAW files. A threshold shift is the vacuum step of a blank, which is the same stack with a layer of HfO₂, less this stack's.", "check_against_measurements": "This method missed its check: for six elements, differences between mean shifts were 0.32 V off, where 0.25 was allowed and predicting no change gives 0.44. That supports a large change's direction, and not its size. The other quantities are unchecked. No measured shift was compared for Be.", "limits": "There is no silicon channel, gate metal or fixed charge, and the layer was put at the interface by hand. The potentials have no explicit long-range electrostatics. PET-MAD's energies favour large dipoles more than r²SCAN's do, so it probably exaggerates differences between layers. The slab's free faces can set its gap. The melt's height is fixed by an assumed volume for each oxide, which the added thickness mostly repeats.", "note": "This is one small glass. Its step scatters from glass to glass by 0.6 to 1.2 V, depending on the layer, so only the mean of many is a prediction. A state's shares are as the DFT code divides it among the atoms, and another division would give other shares.", "zero_of_the_shifts": "The blank only adds HfO₂ to HfO₂, which should shift nothing, yet its vacuum step lies 0.26 ± 0.05 V from that of the stack with no layer, for an unknown cause. So the zero of these shifts is unsure by about that much, and those from the blank were mostly more negative than the measured ones. This layer's mean shift is negative from the blank and positive from the stack with no layer, so the calculation doesn't show which way it moves a threshold.", "threshold_shift_of_all_cells_V": {"mean": -0.134, "standard_error": 0.073, "cells": 125, "mean_from_the_stack_with_no_layer": 0.137}, "r2SCAN": {"vacuum_step_hafnia_less_silica_eV": -1.264, "slab_gap_eV": 3.928, "highest_filled_state_shares": {"O": 0.94, "Si": 0.04, "Hf": 0.0, "Be": 0.02, "Mg": 0.0}, "lowest_empty_state_shares": {"O": 0.5, "Si": 0.0, "Hf": 0.48, "Be": 0.01, "Mg": 0.01}, "threshold_shift_V": -0.358, "largest_force_left_eV_per_angstrom": 0.066, "dopants": {"Be": {"effective_coordination_number": 2.91, "oxygen_bond_angstrom": 1.539, "share_of_its_oxygens_on_Si": 0.55, "share_of_its_oxygens_on_Hf": 0.45}, "Mg": {"effective_coordination_number": 4.1, "oxygen_bond_angstrom": 2.044, "share_of_its_oxygens_on_Si": 0.73, "share_of_its_oxygens_on_Hf": 0.53}}, "Si_O_Si_bridges": 42, "oxygens_on_one_Si": 13, "O_O_bonds": 0}, "structure_from_the_learned_potentials": {"cell_angstrom": [10.5, 10.5, 28.0], "elements": "O Si O Si O O O Si Si Si Si O O O O O O O Si O O O O O O O O Si Si O O O Si Si Si Si O O O O O Si O Si Si O O Si O O O Si Si Si O O Si O O O O O O O O O O Si Si O O Si O O O O Hf O Hf O Hf O O O O O O O Hf O O O O Hf O Hf Hf Hf Hf Hf O O O O O O O O Hf Hf O O O O O O O O Hf Hf O O Hf O Hf O O Hf O Hf O Hf O O Hf O Hf O Hf Hf O Hf O O Be Mg O O O Mg Mg O O O Be Mg Be O O Be", "tags": "1110001101110111100011001101110100101100111100011110000000010000010000011221121111111212211212212211222212111121112221121222222221121121221211221111111111111111", "positions_angstrom": [[8.249, 3.459, 11.548], [3.054, 1.857, 12.314], [6.413, 2.774, 9.758], [8.991, 2.382, 6.484], [5.299, 9.043, 7.383], [9.316, 6.219, 5.398], [2.687, 0.486, 13.091], [9.498, 1.451, 11.484], [4.609, 7.704, 7.966], [1.115, 3.617, 11.233], [5.307, 3.706, 13.394], [1.793, 9.89, 9.985], [9.418, 9.768, 7.746], [0.122, 2.42, 10.808], [7.081, 5.374, 9.972], [0.33, 4.822, 12.038], [4.089, 5.402, 9.717], [3.86, 3.095, 8.272], [1.38, 1.75, 6.843], [6.755, 5.609, 5.391], [1.993, 3.06, 12.49], [4.654, 7.852, 9.552], [10.026, 8.776, 5.397], [5.055, 3.831, 6.132], [5.874, 4.416, 11.97], [8.377, 1.144, 10.315], [8.08, 2.36, 7.838], [3.714, 6.837, 10.414], [9.776, 5.968, 11.653], [10.421, 7.428, 12.189], [10.437, 7.407, 7.596], [9.286, 1.699, 13.095], [5.292, 5.45, 6.064], [2.692, 6.386, 6.415], [2.548, 0.672, 9.504], [8.342, 5.941, 9.024], [4.528, 6.839, 11.808], [9.596, 5.758, 10.038], [0.071, 2.704, 6.757], [8.96, 0.892, 5.78], [1.942, 4.099, 9.913], [3.076, 9.764, 14.077], [10.125, 10.43, 11.538], [9.617, 8.936, 11.802], [9.948, 10.167, 6.248], [8.339, 5.241, 7.583], [8.464, 3.611, 5.565], [7.412, 1.618, 9.128], [8.042, 8.45, 11.93], [1.878, 9.679, 15.186], [6.533, 3.079, 14.226], [4.161, 2.634, 6.75], [5.199, 0.071, 7.898], [8.218, 5.172, 5.964], [0.951, 0.298, 6.245], [2.693, 2.35, 6.078], [10.4, 7.28, 5.965], [2.547, 5.174, 7.508], [3.906, 0.121, 8.877], [10.243, 8.492, 10.068], [8.208, 7.57, 8.865], [5.4, 6.366, 7.431], [3.919, 6.022, 5.381], [6.625, 0.3, 8.606], [1.715, 1.569, 8.407], [3.079, 1.591, 10.736], [4.995, 1.237, 6.772], [9.597, 8.398, 8.596], [3.162, 4.442, 8.836], [3.12, 7.67, 7.309], [1.366, 6.71, 5.564], [6.932, 3.888, 10.802], [4.628, 4.887, 14.272], [1.991, 9.683, 22.615], [1.992, 6.186, 22.619], [0.914, 7.958, 17.095], [4.604, 4.462, 18.445], [1.989, 2.683, 22.615], [6.946, 9.855, 16.767], [8.7, 6.628, 17.603], [4.411, 0.802, 18.454], [9.918, 6.872, 14.808], [10.491, 0.659, 16.612], [5.536, 6.173, 19.015], [0.621, 4.999, 16.298], [4.396, 4.436, 20.605], [8.51, 9.596, 17.971], [9.645, 4.441, 20.604], [3.141, 7.934, 22.191], [5.745, 9.676, 18.881], [7.408, 6.174, 15.118], [9.649, 7.933, 20.606], [2.643, 4.098, 18.086], [3.138, 0.934, 22.188], [6.916, 0.936, 20.802], [1.728, 5.939, 17.491], [0.555, 9.684, 21.086], [5.806, 6.185, 21.09], [4.688, 7.945, 18.409], [9.818, 7.966, 18.472], [9.642, 0.94, 20.603], [1.671, 4.436, 20.801], [9.682, 9.688, 22.554], [9.68, 2.688, 22.555], [8.349, 5.961, 12.507], [9.684, 6.185, 22.561], [5.659, 0.96, 16.902], [7.889, 0.823, 15.694], [8.327, 7.672, 13.894], [9.196, 5.496, 16.076], [6.92, 4.437, 20.799], [2.801, 8.263, 13.403], [0.508, 2.476, 18.874], [7.165, 9.013, 14.866], [4.392, 0.935, 20.605], [7.243, 6.185, 22.618], [4.433, 9.686, 22.563], [0.424, 9.803, 18.928], [7.087, 2.569, 16.294], [8.387, 0.936, 22.187], [2.612, 1.365, 17.715], [4.433, 6.183, 22.559], [8.392, 7.934, 22.189], [1.676, 7.935, 20.799], [3.138, 4.433, 22.189], [7.239, 2.687, 22.616], [6.923, 7.934, 20.801], [5.802, 2.686, 21.089], [7.242, 9.684, 22.616], [9.588, 1.107, 18.397], [3.321, 9.404, 18.068], [5.804, 9.684, 21.09], [8.648, 3.657, 15.519], [8.074, 2.26, 17.999], [0.553, 2.686, 21.086], [3.753, 6.375, 17.163], [8.39, 4.436, 22.189], [1.667, 0.935, 20.799], [1.565, 9.998, 17.168], [0.555, 6.186, 21.09], [5.22, 2.643, 18.946], [5.504, 6.09, 15.653], [4.398, 7.941, 20.608], [4.429, 2.685, 22.558], [1.394, 8.493, 10.153], [0.851, 8.07, 14.111], [5.295, 7.44, 14.061], [2.184, 7.222, 10.419], [5.796, 8.028, 16.753], [6.508, 6.497, 11.613], [8.366, 3.362, 13.501], [5.807, 4.34, 16.79], [4.426, 2.447, 12.915], [9.753, 9.222, 13.673], [4.072, 7.412, 13.127], [9.535, 0.509, 14.66], [1.858, 2.69, 18.166], [4.569, 9.897, 14.618], [0.573, 6.318, 19.018], [5.649, 8.857, 14.532]]}, "structure_after_r2SCAN": {"cell_angstrom": [10.5, 10.5, 28.0], "elements": "O Si O Si O O O Si Si Si Si O O O O O O O Si O O O O O O O O Si Si O O O Si Si Si Si O O O O O Si O Si Si O O Si O O O Si Si Si O O Si O O O O O O O O O O Si Si O O Si O O O O Hf O Hf O Hf O O O O O O O Hf O O O O Hf O Hf Hf Hf Hf Hf O O O O O O O O Hf Hf O O O O O O O O Hf Hf O O Hf O Hf O O Hf O Hf O Hf O O Hf O Hf O Hf Hf O Hf O O Be Mg O O O Mg Mg O O O Be Mg Be O O Be", "tags": "1110001101110111100011001101110100101100111100011110000000010000010000011221121111111212211212212211222212111121112221121222222221121121221211221111111111111111", "positions_angstrom": [[8.338, 3.458, 11.484], [3.14, 1.875, 12.29], [6.433, 2.754, 9.775], [8.991, 2.382, 6.484], [5.299, 9.043, 7.383], [9.316, 6.219, 5.398], [2.8, 0.49, 13.053], [9.563, 1.447, 11.432], [4.609, 7.704, 7.966], [1.164, 3.602, 11.223], [5.449, 3.653, 13.407], [1.84, 9.888, 10.016], [9.418, 9.768, 7.746], [0.195, 2.405, 10.76], [7.103, 5.37, 9.977], [0.367, 4.797, 12.023], [4.122, 5.382, 9.704], [3.86, 3.095, 8.272], [1.38, 1.75, 6.843], [6.755, 5.609, 5.391], [2.06, 3.064, 12.48], [4.676, 7.845, 9.551], [10.026, 8.776, 5.397], [5.055, 3.831, 6.132], [5.979, 4.387, 11.99], [8.422, 1.136, 10.285], [8.08, 2.36, 7.838], [3.764, 6.811, 10.416], [9.84, 5.956, 11.611], [10.497, 7.405, 12.141], [10.437, 7.407, 7.596], [9.408, 1.71, 13.043], [5.292, 5.45, 6.064], [2.692, 6.386, 6.415], [2.557, 0.682, 9.505], [8.342, 5.941, 9.024], [4.601, 6.771, 11.794], [9.624, 5.751, 10.004], [0.071, 2.704, 6.757], [8.96, 0.892, 5.78], [1.956, 4.117, 9.907], [3.255, 9.76, 13.999], [10.189, 10.434, 11.468], [9.719, 8.94, 11.771], [9.948, 10.167, 6.248], [8.339, 5.241, 7.583], [8.464, 3.611, 5.565], [7.426, 1.607, 9.124], [8.15, 8.457, 11.922], [2.08, 9.656, 15.122], [6.698, 3.005, 14.194], [4.161, 2.634, 6.75], [5.199, 0.071, 7.898], [8.218, 5.172, 5.964], [0.951, 0.298, 6.245], [2.693, 2.35, 6.078], [10.4, 7.28, 5.965], [2.547, 5.174, 7.508], [3.906, 0.121, 8.877], [10.295, 8.485, 10.04], [8.208, 7.57, 8.865], [5.4, 6.366, 7.431], [3.919, 6.022, 5.381], [6.625, 0.3, 8.606], [1.715, 1.569, 8.407], [3.118, 1.623, 10.71], [4.995, 1.237, 6.772], [9.597, 8.398, 8.596], [3.162, 4.442, 8.836], [3.12, 7.67, 7.309], [1.366, 6.71, 5.564], [6.991, 3.876, 10.787], [4.811, 4.845, 14.295], [2.404, 9.636, 22.536], [2.405, 6.138, 22.54], [1.26, 7.916, 17.014], [4.94, 4.413, 18.383], [2.403, 2.635, 22.536], [7.29, 9.82, 16.72], [9.046, 6.57, 17.587], [4.764, 0.76, 18.39], [10.128, 6.888, 14.767], [10.85, 0.669, 16.566], [5.883, 6.13, 18.934], [0.898, 4.988, 16.193], [4.81, 4.388, 20.527], [8.887, 9.54, 17.886], [10.059, 4.393, 20.525], [3.555, 7.886, 22.112], [6.119, 9.635, 18.801], [7.656, 6.164, 15.094], [10.063, 7.885, 20.527], [2.983, 4.055, 17.981], [3.552, 0.886, 22.109], [7.33, 0.888, 20.723], [2.05, 5.888, 17.37], [0.969, 9.636, 21.007], [6.22, 6.137, 21.011], [5.029, 7.91, 18.345], [10.194, 7.917, 18.397], [10.056, 0.892, 20.524], [2.084, 4.388, 20.722], [10.096, 9.64, 22.475], [10.094, 2.64, 22.476], [8.434, 5.949, 12.489], [10.097, 6.137, 22.482], [5.984, 0.912, 16.824], [8.233, 0.791, 15.674], [8.512, 7.666, 13.858], [9.466, 5.479, 16.014], [7.334, 4.389, 20.721], [2.981, 8.26, 13.328], [0.889, 2.431, 18.801], [7.368, 9.023, 14.81], [4.806, 0.887, 20.526], [7.656, 6.137, 22.539], [4.846, 9.638, 22.484], [0.801, 9.76, 18.853], [7.384, 2.53, 16.262], [8.801, 0.888, 22.108], [2.98, 1.331, 17.635], [4.846, 6.135, 22.48], [8.806, 7.887, 22.11], [2.089, 7.887, 20.72], [3.552, 4.385, 22.11], [7.653, 2.639, 22.537], [7.336, 7.886, 20.722], [6.216, 2.639, 21.01], [7.655, 9.636, 22.537], [9.939, 1.082, 18.328], [3.678, 9.377, 17.999], [6.217, 9.636, 21.011], [8.879, 3.653, 15.431], [8.421, 2.243, 17.946], [0.967, 2.638, 21.007], [4.079, 6.352, 17.096], [8.804, 4.388, 22.11], [2.081, 0.887, 20.72], [1.916, 9.977, 17.112], [0.969, 6.138, 21.011], [5.594, 2.6, 18.859], [5.755, 6.06, 15.617], [4.811, 7.893, 20.529], [4.843, 2.637, 22.479], [1.453, 8.482, 10.134], [1.043, 8.068, 14.043], [5.505, 7.418, 14.002], [2.238, 7.213, 10.427], [6.103, 8.001, 16.682], [6.576, 6.472, 11.674], [8.51, 3.383, 13.437], [6.128, 4.309, 16.731], [4.513, 2.445, 12.904], [9.947, 9.225, 13.605], [4.244, 7.403, 13.106], [9.839, 0.531, 14.59], [2.215, 2.65, 18.056], [4.754, 9.879, 14.518], [0.976, 6.272, 18.94], [5.845, 8.839, 14.515]]}, "run_times": ["melt and quench of 2 cells with the learned potential PET-MAD, 64 runs (160 atoms): 2,148 to 7,943 s each on 4 vCPUs (AMD EPYC, Intel Xeon).", "r²SCAN relaxation, 126 runs (160 atoms): 101 to 791 s each on 16 vCPUs (AMD EPYC, Intel Xeon).", "HSE06 single point, 4 runs (160 atoms): 426 to 880 s each on 16 vCPUs (AMD EPYC, Intel Xeon)."]}